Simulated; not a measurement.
{"film": "amorphous In–Ga–Sn oxide (In:Ga:Sn = 1:1:1)", "defect": "one H in an oxygen vacancy", "method": "Plane-wave PAW DFT in our DFT code, at the one k-point (¼, ¼, ¼) and at the film's own fixed lattice. r²SCAN found the structures, with the middle of a smooth cutoff at 330 eV in the searches and then at 540 eV. HSE06, DD-PBE0 and HISS are single points at those structures, at 510 eV. DD-PBE0 has 1/ε∞ = 0.269 of exact exchange, by the film's calculated ε∞, and HISS is a double range-separated hybrid. An even number of electrons was relaxed without spin, and then tested for a lower magnetic state in r²SCAN, but in the hybrids only at saddles with a narrow gap. \"HSE06, relaxed\" is no single point, but has each structure converged again in HSE06. At each charge DFT relaxed starting structures about the site, and for a full shell that stayed there a learned potential proposed more. The lowest form at the site was taken, which needn't be the lowest in the cell. Where hops were searched, it then settled, step by step, into any lower minimum that it reaches with its electrons kept, either over less than 0.2 eV or, if that minimum is no hop away, by a way no higher than its lowest hop. Values are for the settled form unless they say otherwise. Only forms with the H on metal were searched, and a hydroxyl beside trapped electrons may lie lower, as one did by 1.1 eV in r²SCAN in a cell of amorphous SnO₂. Further electrons count as the defect's if a metal within 4.2 Å of the H has a good share of them, so their trap may be a new bond beside it. Some starts at −1 moved metals, an O or the H by 1 to 3 Å to make room for one, and how fast such a form arises is unknown. The learned potential followed up only the first round of those starts, and only where that gave a new or lower form. A formation energy has the Fermi level at the conduction edge, counts O from ½O₂ and H from ½H₂ at rest, and has Kumagai and Oba's correction for a charge's images. A level (q/q′) is the Fermi level at which those charges tie. Levels are counted from the same method's conduction edge in the perfect cell, with its atoms at rest, so a negative one is in the gap and a positive one in the band. A hop moves an O or H by over 1.5 Å to another site, or changes what an H is bonded to. It keeps any trapped electrons at every minimum and saddle on its way, and in r²SCAN has a barrier back of at least 0.15 eV. Its barrier is r²SCAN's highest saddle over the start, with no zero-point energy or correction for images. Where it has several, those within 0.1 eV of that one were tested too, and some lower ones, as where its prefactor is large. Its rate adds the waiting time over any of them that lengthens the wait by a quarter or more in some method. An untested one may still be the slowest. A rate is along that one way, and counts no time in any minimum but the start. A hop's end may fall further. A single hop may be undone, so these aren't the activation energies of diffusion. Rates are from harmonic transition-state theory with quantum modes and no thermal expansion, times Skodje and Truhlar's tunnelling factor for a parabolic barrier. A prefactor is one saddle's rate divided by exp(−barrier/kT), so it includes the zero-point energy, which the barrier leaves out. Every method's rate has r²SCAN's prefactor, in which any other mode within 15 cm⁻¹ of zero counts as 15. A site that has no such form, as one that traps nothing, has no value. A hop is a site's lowest of its sort in r²SCAN, even where the defect would sooner ionise. A site has no value where none of that sort was converged, and may have none where its search suggests a lower one, so those that have one needn't be typical. Nor has it one in a method in which the hop is shallow, with a filled level at its start or a counted saddle over the conduction edge or within 0.3 eV of it. Two sites of a cell that give the same values, as where they lead to one form, count once. Each quantity is over the sites that have it in all the methods shown, and a method that lacks over a fifth of its sites isn't shown. Sites are grouped by the metals about the vacant site, the hydroxyl's O or the hydride, and for a level about the O that was taken out.", "film's_making": "The film is modelled by 6 cubic and periodic cells of 152 atoms, with no surface and no hydrogen of their own. They're fully oxidised (In at +3, Ga at +3, Sn at +4), so no cation dopes them, and they have no carriers. A learned potential cooled each from a melt, at 30 K/ps from 1,900 to 700 K, at no pressure. Its cations began mixed at random, and cells so small can't show whether they would separate. r²SCAN relaxed the cells to zero pressure, though a cube keeps a shear stress, mostly of 1 to 2 GPa, and aged them: it put a vacancy (neutral, and +2) or a proton at each O, or a hydride beside each metal atom, relaxed, undid that and relaxed again, and kept forms that were over 0.04 eV lower with no O–O or metal–metal bond. A wider search can still find lower ones. A sputtered or ALD film isn't made so, and its structure may differ.", "known_errors": {"levels": "A random sample of defects was repeated, across some tens of amorphous oxides of In or Sn with various other cations. At the same structures, 34 r²SCAN levels differed in VASP by 0.03 eV, and 70 formation energies by 0.05 (root mean squares; 2 and 4% of the gap). From each method's conduction edge, 136 levels lay on average 0.53 eV higher in r²SCAN than in the RPA with G₀W₀'s edge, and 0.38 higher in HSE06 (20 and 14% of G₀W₀'s gap). DD-PBE0's and HISS's differed from the RPA's by 2 and 4% of it (root mean squares), though their gaps are 19 and 23% wider. None of those was a one-electron level, or that of a hydroxyl's own search. The following tests are of the same methods in amorphous In–Ga–Zn oxides, and not in this film. At 34 sites r²SCAN's search was repeated with twice the effort and another seed. Of their 60 forms, 49 kept their energy within 0.05 eV. Seven came out lower, by up to 0.4 eV (about 30% of r²SCAN's gap), and four higher, by up to 0.75. Forms in five compositions were relaxed again in cells eight times as large, in r²SCAN at the lower cutoff and with no new search. Some bare vacancies then gave their electrons to the band, and fell by 0.4 to 1.5 eV (30% of r²SCAN's gap or more), so the small cell can hold forms that a film wouldn't. They were all three neutral ones whose filled level lay within 0.3 eV of the conduction edge, three of 13 from there to 0.7, and seven of nine at +1 within 0.6, but none of 13 deeper forms. With electrons kept at the defect, 39 levels moved by 0.05 eV (root mean square; 4% of that gap), and 81 formation energies by 0.06, but 20 others, in which more than five atoms move over 0.5 Å, by 0.18 (15%). Those tests were made before starts that rearrange the film were added at −1. With about twice the starts, that form's energy then stayed within 0.05 eV at 11 of 16 sites, fell at two, by up to 0.7 eV (about half of r²SCAN's gap), and rose at three, by up to 0.5. In cells eight times as large, 20 forms with two electrons trapped beside one H were relaxed again too. Five of the nine whose filled level lay over r²SCAN's conduction edge or within 0.3 eV of it gave them to the band, but none of 11 deeper ones. With their electrons kept, their levels moved by 0.05 eV (root mean square; 3% of r²SCAN's gap).", "hops": "A random sample of defects was repeated, across some tens of amorphous oxides of In or Sn with various other cations. At the same structures, 55 r²SCAN barriers differed in VASP by 0.04 eV (root mean square; 5% of their mean). Against the RPA at the same structures, 227 barriers differed by 14% of their mean in r²SCAN, 8% in HSE06, 7% in DD-PBE0 and 18% in HISS (root mean squares). On average r²SCAN's were 7% lower, and HISS's 7% higher. The following tests are of the same methods in amorphous In–Ga–Zn oxides, and not in this film. At 34 sites r²SCAN's search was repeated with twice the effort and another seed. Of their 50 lowest barriers, 37 stayed within 0.05 eV. The rest moved by a median of 24%, and three several-fold, mostly as the defect began in another form. At the full cutoff and with opposite finite differences, 12 hops' r²SCAN prefactors moved by 0.08 of a decade (root mean square; 20%), but the harmonic approximation itself wasn't tested. Converged again in cells eight times as large, in r²SCAN at the lower cutoff, 61 barriers moved by 0.10 eV (root mean square; 12% of their mean), and most where the defect rearranges the film widely. Nine more had saddles whose filled level lay over r²SCAN's conduction edge or within 0.3 eV of it, and at least four of those ionised. Even with their electrons kept at the defect, the nine fell by 25% on average (17% in HSE06 at those structures), and two by over 75%."}, "lab_check": {"levels": "Nothing that this method gives for defects in this film has been checked against measurements. Against six measured amorphous oxides with Sn or Mg, HSE06's gaps were on average 31% too narrow, and HISS's and DD-PBE0's 12 and 15% off (root mean squares). What follows is of the same method in oxides of In, Ga and Zn alone. We found no measured thermodynamic level or formation energy of this defect in an amorphous film, so those and their trends with composition are unchecked. In crystalline ZnO, r²SCAN makes H on an O site a shallow donor, as is observed. Five of hydrogen's harmonic wavenumbers in crystalline ZnO and In₂O₃ were 5.3% from measured ones in r²SCAN (root mean square, with the stretches' anharmonicity taken out), which just misses our bar of 5%. This defect's two were 8% low and 5% high. HSE06's gap of amorphous InGaZnO₄ is 21% under measured ones, and DD-PBE0's and HISS's are 8 to 9% over.", "hops": "Nothing that this method gives for defects in this film has been checked against measurements. Against six measured amorphous oxides with Sn or Mg, HSE06's gaps were on average 31% too narrow, and HISS's and DD-PBE0's 12 and 15% off (root mean squares). What follows is of the same method in oxides of In, Ga and Zn alone. We found no measured barrier or rate that is known to be this defect's, so these values are unchecked. Models of films' anneals and transistors' drift that were built on like calculations have missed their tests against measurements."}, "density_g/cm³": 6.24, "sites": "6 in 6 cells, each chosen at random, apart from its cell's others", "of_which_are_in_a_lower_form_of_their_cell,_to_which_the_defect_led,_and_needn't_be_typical": 1, "mean_gap_eV": {"r²SCAN": 1.48, "HSE06": 2.51, "DD-PBE0": 3.39, "HISS": 3.49, "HSE06, relaxed": 2.57}, "sites_that_trap_no_further_electrons_in_r²SCAN,_which_alone_searched_them": 0, "other_sites_by_their_stable_charge_at_the_conduction_edge,_before_any_hop": {"r²SCAN": {"+1": 6}, "HSE06": {"+1": 6}, "DD-PBE0": {"+1": 6}, "HISS": {"+1": 5, "−1": 1}, "HSE06, relaxed": {"+1": 6}}, "sites_whose_lowest_way_out_found_in_r²SCAN_is_to_ionise,_by_charge": {"+1": 1}, "the level (+1/−1) from the conduction edge, in eV": {"sites": 6, "mean": {"r²SCAN": 0.9, "HSE06": 0.74, "DD-PBE0": 0.37, "HISS": 0.43, "HSE06, relaxed": 0.68}, "standard_deviation": {"r²SCAN": 0.23, "HSE06": 0.24, "DD-PBE0": 0.25, "HISS": 0.31, "HSE06, relaxed": 0.25}, "least": {"r²SCAN": 0.61, "HSE06": 0.4, "DD-PBE0": 0.02, "HISS": -0.03, "HSE06, relaxed": 0.36}, "most": {"r²SCAN": 1.23, "HSE06": 1.02, "DD-PBE0": 0.65, "HISS": 0.67, "HSE06, relaxed": 1.0}, "note": "At 2 of the film's sites the form at charge −1 lies over 1 eV above another trap that its search found, and such sites raise the mean. At 3 of those 6 sites it rests on a form that is shallow in r²SCAN, with a filled level over the conduction edge or within 0.3 eV of it, and half or more of such forms ionised in a larger cell of an In–Ga–Zn oxide."}, "the level (+1/−1) from the conduction edge once each charge has made the most downhill of its lowest few hops, if any, in eV": {"sites": 6, "mean": {"r²SCAN": 1.04, "HSE06": 0.88, "DD-PBE0": 0.51, "HISS": 0.5, "HSE06, relaxed": 0.82}, "standard_deviation": {"r²SCAN": 0.32, "HSE06": 0.34, "DD-PBE0": 0.34, "HISS": 0.38, "HSE06, relaxed": 0.34}, "least": {"r²SCAN": 0.72, "HSE06": 0.5, "DD-PBE0": 0.12, "HISS": -0.04, "HSE06, relaxed": 0.45}, "most": {"r²SCAN": 1.4, "HSE06": 1.23, "DD-PBE0": 0.85, "HISS": 0.84, "HSE06, relaxed": 1.2}, "note": "At 2 of the film's sites the form at charge −1 lies over 1 eV above another trap that its search found, and such sites raise the mean. At 3 of those 6 sites it rests on a form that is shallow in r²SCAN, with a filled level over the conduction edge or within 0.3 eV of it, and half or more of such forms ionised in a larger cell of an In–Ga–Zn oxide."}, "the formation energy at charge +1, in eV": {"sites": 6, "mean": {"r²SCAN": 3.26, "HSE06": 3.29, "DD-PBE0": 3.7, "HISS": 4.0, "HSE06, relaxed": 3.35}, "standard_deviation": {"r²SCAN": 0.21, "HSE06": 0.22, "DD-PBE0": 0.23, "HISS": 0.28, "HSE06, relaxed": 0.22}, "least": {"r²SCAN": 2.95, "HSE06": 2.95, "DD-PBE0": 3.35, "HISS": 3.62, "HSE06, relaxed": 3.01}, "most": {"r²SCAN": 3.49, "HSE06": 3.53, "DD-PBE0": 3.95, "HISS": 4.29, "HSE06, relaxed": 3.58}}, "the formation energy at charge −1, in eV": {"sites": 6, "mean": {"r²SCAN": 5.05, "HSE06": 4.77, "DD-PBE0": 4.44, "HISS": 4.86, "HSE06, relaxed": 4.7}, "standard_deviation": {"r²SCAN": 0.52, "HSE06": 0.55, "DD-PBE0": 0.55, "HISS": 0.66, "HSE06, relaxed": 0.55}, "least": {"r²SCAN": 4.57, "HSE06": 4.25, "DD-PBE0": 3.87, "HISS": 4.02, "HSE06, relaxed": 4.19}, "most": {"r²SCAN": 5.73, "HSE06": 5.45, "DD-PBE0": 5.13, "HISS": 5.62, "HSE06, relaxed": 5.41}, "note": "At 2 of the film's sites the form at charge −1 lies over 1 eV above another trap that its search found, and such sites raise the mean. At 3 of those 6 sites it rests on a form that is shallow in r²SCAN, with a filled level over the conduction edge or within 0.3 eV of it, and half or more of such forms ionised in a larger cell of an In–Ga–Zn oxide."}, "the trapped electrons' Kohn–Sham level, where it's the highest filled one, at charge −1, from the conduction edge, in eV": {"sites": 6, "mean": {"r²SCAN": -0.23, "HSE06": -0.77, "DD-PBE0": -1.55, "HISS": -1.29, "HSE06, relaxed": -0.97}, "standard_deviation": {"r²SCAN": 0.49, "HSE06": 0.63, "DD-PBE0": 0.68, "HISS": 0.8, "HSE06, relaxed": 0.45}, "least": {"r²SCAN": -0.81, "HSE06": -1.48, "DD-PBE0": -2.3, "HISS": -2.15, "HSE06, relaxed": -1.55}, "most": {"r²SCAN": 0.38, "HSE06": 0.09, "DD-PBE0": -0.6, "HISS": -0.13, "HSE06, relaxed": -0.38}, "note": "It leaves out any site whose level is buried in the valence band in one of these methods, and so may be too shallow. At 3 of those 6 sites it rests on a form that is shallow in r²SCAN, with a filled level over the conduction edge or within 0.3 eV of it, and half or more of such forms ionised in a larger cell of an In–Ga–Zn oxide."}, "the energy of filling the same site's vacancy from H₂, from charge 0 to +1, for each H and with electrons at the conduction edge, in eV": {"sites": 4, "mean": {"r²SCAN": -0.5, "HSE06": -0.27, "DD-PBE0": 0.07, "HISS": -0.11, "HSE06, relaxed": -0.21}, "standard_deviation": {"r²SCAN": 0.44, "HSE06": 0.51, "DD-PBE0": 0.53, "HISS": 0.64, "HSE06, relaxed": 0.49}, "least": {"r²SCAN": -1.04, "HSE06": -0.89, "DD-PBE0": -0.59, "HISS": -0.89, "HSE06, relaxed": -0.81}, "most": {"r²SCAN": -0.08, "HSE06": 0.27, "DD-PBE0": 0.64, "HISS": 0.64, "HSE06, relaxed": 0.33}}, "the energy of filling the same site's vacancy from H₂, from charge +2 to +1, for each H and with electrons at the conduction edge, in eV": {"sites": 4, "mean": {"r²SCAN": 0.05, "HSE06": -0.13, "DD-PBE0": -0.53, "HISS": -0.65, "HSE06, relaxed": -0.17}, "standard_deviation": {"r²SCAN": 0.33, "HSE06": 0.34, "DD-PBE0": 0.33, "HISS": 0.31, "HSE06, relaxed": 0.35}, "least": {"r²SCAN": -0.38, "HSE06": -0.56, "DD-PBE0": -0.94, "HISS": -1.02, "HSE06, relaxed": -0.61}, "most": {"r²SCAN": 0.42, "HSE06": 0.2, "DD-PBE0": -0.22, "HISS": -0.33, "HSE06, relaxed": 0.14}}, "the barrier of the lowest hop found at charge +1 (from H on metal to a hydroxyl), in eV": {"sites": 5, "mean": {"r²SCAN": 1.21, "HSE06": 1.25, "DD-PBE0": 1.28, "HISS": 1.48, "HSE06, relaxed": 1.25}, "standard_deviation": {"r²SCAN": 0.49, "HSE06": 0.52, "DD-PBE0": 0.53, "HISS": 0.59, "HSE06, relaxed": 0.51}, "least": {"r²SCAN": 0.8, "HSE06": 0.81, "DD-PBE0": 0.83, "HISS": 0.96, "HSE06, relaxed": 0.82}, "most": {"r²SCAN": 1.99, "HSE06": 2.06, "DD-PBE0": 2.11, "HISS": 2.39, "HSE06, relaxed": 2.04}, "note": "In r²SCAN the defect would probably ionise first at 1 of them."}, "log10 of the rate per second of the lowest hop found at charge +1 (from H on metal to a hydroxyl), at 100 °C": {"sites": 5, "mean": {"r²SCAN": -1.9, "HSE06": -2.4, "DD-PBE0": -2.8, "HISS": -5.5, "HSE06, relaxed": -2.4}, "standard_deviation": {"r²SCAN": 5.9, "HSE06": 6.3, "DD-PBE0": 6.4, "HISS": 7.2, "HSE06, relaxed": 6.1}}, "log10 of the rate per second of the lowest hop found at charge +1 (from H on metal to a hydroxyl), at 250 °C": {"sites": 5, "mean": {"r²SCAN": 2.3, "HSE06": 2.0, "DD-PBE0": 1.6, "HISS": -0.3, "HSE06, relaxed": 1.9}, "standard_deviation": {"r²SCAN": 4.2, "HSE06": 4.4, "DD-PBE0": 4.5, "HISS": 5.1, "HSE06, relaxed": 4.3}}, "log10 of the rate per second of the lowest hop found at charge +1 (from H on metal to a hydroxyl), at 400 °C": {"sites": 5, "mean": {"r²SCAN": 4.7, "HSE06": 4.5, "DD-PBE0": 4.2, "HISS": 2.7, "HSE06, relaxed": 4.4}, "standard_deviation": {"r²SCAN": 3.2, "HSE06": 3.3, "DD-PBE0": 3.4, "HISS": 3.9, "HSE06, relaxed": 3.3}}}